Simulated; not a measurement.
{"material": "amorphous Ge₃₄Te₃₉Se₂₇", "family": "selector and phase-change alloys", "design": {"base": "Ge", "second": "Te", "second_percent": 39, "third": "Se", "third_percent": 27, "fourth": null, "fourth_percent": 0}, "nominal_atomic_percent": {"Ge": 34.0, "Se": 27.0, "Te": 39.0}, "method": "A learned potential (a NEP) cooled 6 melts of about 100 atoms (starting temperature 1200 K) at 0.7 K/ps, under 0.3 GPa, and another, PET-MAD, annealed them. r²SCAN+rVV10 then relaxed each glass's atoms and volume at 0 K. The melts were cooled under a load, which was chosen to bring six trial glasses near their measured densities. So fast a quench leaves more disorder than a real glass has, and the composition may really crystallise or unmix. VASP then calculated the cells in r²SCAN+rVV10 at one k-point, without spin. A cell counts as relaxed if no force is over 0.15 eV/Å. A learned potential proposes how the ions follow a strain or a field, and directions in which it slides are pinned. That can leave one cell's modulus a fifth too high. The moduli are Voigt's averages, an upper bound. Neighbours are counted within 0.4 Å of the sum of their covalent radii but not across four-membered rings, and their means are over the atoms. The mean bond length averages each kind of bond's median. The formation energy is from the elements' crystals and molecules, whose runs had their own cutoff and k-meshes, with no correction. The electrons' responses are plain r²SCAN's. The spectrum is of independent electrons on a finer mesh, with the empty bands raised by HSE06's shift. Tauc's line is fitted where α is 100,000 to 400,000 per cm. The index is at 1550 nm, from that spectrum alone. The index leaves out the defects' absorption, below the Tauc gap or under 0.25 eV in r²SCAN. A nearly gapless cell's index can be a fifth from the others'.", "check_against_measurements": {"summary": "Against measurements on chalcogenide films and glasses, this method's mean error, and its root-mean-square error in a change, were: density 3% low and 4% (32 cases, and 1 with no value); Young's modulus 14% low and 20% (32 cases); index 7% high and 11% (18 cases); dielectric constant κ 4% high and 24% (8 cases, and 2 with no value); Tauc gap 22% low and 29% (27 cases). Over amorphous materials of all sorts, they were 1% high and 2% for 50 bond lengths, and 1% high and 13% for 53 coordination numbers. Between like materials the Tauc gap did no better than predicting no change. There were too few cases to judge dielectric constant κ. No formation energy or thermal conductivity was compared.", "properties": {"density": {"bar": "met", "least_change_taken_as_resolved": "10%"}, "Young's modulus": {"bar": "missed, with an error in a change of 20%, against a bar of 13% and 44% for predicting no change", "least_change_taken_as_resolved": "22%"}, "refractive index": {"bar": "missed, with an error in a change of 11%, against a bar of 3.5% and 22% for predicting no change", "least_change_taken_as_resolved": "13%"}, "mean bond length": {"bar": "missed, with an error in a change of 2.7% among films, against a bar of 2% and 22% for predicting no change", "least_change_taken_as_resolved": "4%"}, "mean coordination number": {"bar": "missed, with an error in a change of 13% (15% among films), against a bar of 10% and 69% for predicting no change", "least_change_taken_as_resolved": "17%"}}, "failed": {"Tauc gap, between like materials": "an error in a change of 29%, against a bar of 9% and 24% for predicting no change"}}, "remarks": ["Tauc's line is fitted to the cells' mean r²SCAN spectrum of independent electrons, raised by that much, where α is 100,000 to 400,000 cm⁻¹."], "density_g_per_cm3": {"mean": 4.937, "standard_error": 0.029, "cells": 6}, "youngs_modulus_gpa": {"mean": 20.016, "standard_error": 1.375, "cells": 6}, "refractive_index": {"mean": 3.662, "standard_error": 0.141, "cells": 4}, "static_dielectric_constant": {"mean": 19.468, "standard_error": 2.264, "cells": 3}, "tauc_gap_ev": {"mean": 0.743, "standard_error": 0.105, "cells": 4}, "mean_coordination": {"mean": 2.7, "standard_error": 0.014, "cells": 6}, "mean_bond_length_angstrom": {"mean": 2.552, "standard_error": 0.006, "cells": 6}, "formation_energy_ev_per_atom": {"mean": -0.044, "standard_error": 0.004, "cells": 6}, "reuss_lower_bound_on_youngs_modulus_gpa": 18.069, "neighbours": {"Ge": {"Ge": {"number": 0.265, "median_distance_angstrom": 2.508}, "Se": {"number": 1.588, "median_distance_angstrom": 2.396}, "Te": {"number": 1.848, "median_distance_angstrom": 2.638}}, "Se": {"Ge": {"number": 2.0, "median_distance_angstrom": 2.396}, "Te": {"number": 0.062, "median_distance_angstrom": 2.567}}, "Te": {"Ge": {"number": 1.611, "median_distance_angstrom": 2.638}, "Se": {"number": 0.043, "median_distance_angstrom": 2.567}, "Te": {"number": 0.615, "median_distance_angstrom": 2.824}}}, "spectrum": {"note": "Near and below the gap it includes the defect states that so fast a quench leaves.", "photon_energy_ev": [0.2, 0.7, 1.2, 1.7, 2.2, 2.7, 3.2, 3.7], "epsilon_2": [0.0, 0.787, 3.985, 7.119, 9.163, 9.733, 9.71, 9.809]}, "notes_on_the_results": {"remarks": ["Cell 3 gave no response to a field. The electrons didn't reach self-consistency.", "HSE06's highest filled and lowest empty levels at Γ, which may be a defect's, lie 0.85, 0.62, 0.81, 0.60 eV apart in the cells. It puts the six levels on each side of the gap 0.36 eV further apart, on average, than r²SCAN does.", "The cells' own indices are 3.439, 3.586, 3.549, 4.052, and those cells' mean density is 4.906 g/cm³.", "These cells' mean spectrum absorbs at the index's wavelength (α is about 10,000 cm⁻¹), so that figure is the real part."]}, "run_times": ["melt and quench on a learned NEP in LAMMPS, and an anneal on PET-MAD-S 1.6, 6 runs (100 atoms): 1,105 to 1,145 s each on 4 vCPUs (AMD EPYC).", "r²SCAN+rVV10 relaxation in VASP, 6 runs (100 atoms): 768 to 1,789 s each on 16 vCPUs (AMD EPYC).", "r²SCAN response to a field in VASP, 3 runs (100 atoms): 3,252 to 7,181 s each on 16 vCPUs (AMD EPYC).", "r²SCAN+rVV10 force constants in VASP, 3 runs (100 atoms): 691 to 853 s each on 16 vCPUs (AMD EPYC).", "r²SCAN+rVV10 elastic constants in VASP, 6 runs (100 atoms): 1,139 to 1,804 s each on 16 vCPUs (AMD EPYC).", "HSE06 levels in VASP, 4 runs (100 atoms): 159 to 401 s each on 16 vCPUs (AMD EPYC).", "r²SCAN optical spectrum in VASP, 4 runs (100 atoms): 751 to 895 s each on 16 vCPUs (AMD EPYC).", "r²SCAN response to a field in VASP, with no result: 8,760 s on 16 vCPUs (AMD EPYC)."]}